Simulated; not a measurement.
{"formula": "MgMnZrS4", "space_group": "Imma", "property": "orbital make-up of the electronic states", "method": {"name": "r²SCAN, with Löwdin's projections of the states", "program": "our DFT code", "known_error": "In our tests on 61 crystals, our DFT code and VASP agreed within 0.05 eV on a centre and 1 point on a share nine times in ten, but another choice of orbitals often changes a share by 10 to 60% of itself, and typically moves a centre by 0.1 eV, or by 0.3 for an early metal's d and 0.7 for a metal's p."}, "notes": ["Our DFT code projects the states on free atoms' orbitals, made orthogonal by Löwdin's method, and our own script averages over energy, so counts and shares are approximate.", "A shell's centre is the mean energy of the middle 80% of its filled states, over all its element's atoms, and its marks are the means around their 10% and 90% points. Its count includes its share of the bonds, so a formally empty shell has one too.", "Energies are from the valence-band top, and states are counted down to −12 eV, or −17 for Zr 4d and S 3p. A shell may have gaps between its marks, so its centre is a mean and needn't be a level. Weight in a distant band can pull a mark far out, and the centre too.", "The shares of the highest filled and the lowest empty state are means over any states that are degenerate with them. Those within 0.3 eV can differ, since a flatter band nearby can outweigh that state.", "The rest of the states lies in shells that aren't named, such as most elements' outer s, or in no orbital, as between the atoms. Most metals' empty p shells aren't projected on, so their neighbours' counts and shares take in part of that weight.", "The remaining notes are on the crystal's structure and ground state.", "r²SCAN can choose the wrong magnetic order, or give one to a crystal that really has none."], "caution": "The crystal's structure or ground state is in some doubt; see the notes after the results.", "structure": {"cell": {"a": 7.448, "b": 7.539, "c": 10.75}, "sites": [["Mg", "4e", 0, 0.25, 0.6403], ["Mn", "4c", 0.25, 0.25, 0.25], ["Zr", "4a", 0, 0, 0], ["S", "8h", 0, 0.0202, 0.2374], ["S", "8i", 0.2377, 0.25, 0.0019]], "relaxed_in": "r²SCAN", "starting_structure": "a calculated one from the Alexandria database"}, "values": {"filled_shells": {"Mn 3d": {"electrons_per_atom": 5.3, "centre_eV": -2.88, "lower_mark_eV": -4.3, "upper_mark_eV": -0.9}, "Zr 4d": {"electrons_per_atom": 2.5, "centre_eV": null, "lower_mark_eV": null, "upper_mark_eV": -2.1}, "S 3p": {"electrons_per_atom": 5.0, "centre_eV": -3.28, "lower_mark_eV": -4.9, "upper_mark_eV": -1.5}}, "shares_within_0.3_eV_of_the_valence_band_top_percent": {"S 3p": 52, "Mn 3d": 32, "Zr 4d": 12, "the rest": 4}, "shares_within_0.3_eV_of_the_conduction_band_bottom_percent": {"Zr 4d": 77, "S 3p": 10, "Mn 3d": 1, "the rest": 12}, "shares_of_the_highest_filled_state_percent": {"S 3p": 55, "Mn 3d": 32, "Zr 4d": 11, "the rest": 2}, "shares_of_the_lowest_empty_state_percent": {"Zr 4d": 78, "S 3p": 5, "Mn 3d": 2, "the rest": 15}}, "ground_state": {"method": "r²SCAN", "program": "our DFT code", "energy_above_hull_meV_per_atom": 45, "magnetic_order": "antiferromagnetic"}, "notes_on_the_results": {"notes": ["Part of Zr 4d lies far down, among the s bands, which pull its lower mark down to −11.1 eV, and can pull its centre too, which comes out at −4.40 eV, so neither is given as a value.", "The remaining notes are on the crystal's structure and ground state.", "Calculated moments can open a gap as narrow as this crystal's in one that is really a metal, as r²SCAN's do in TaSe₂, though a real gap may also be wider."]}, "run_times": {"this_property": ["Our DFT code, r²SCAN single point with density of states (28 atoms, 48 k-points, 384-point k-mesh for the density of states, spin-polarised): 85 s on 16 vCPUs (AMD EPYC)."]}}